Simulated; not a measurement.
{"formula": "Ag3AuSe2", "space_group": "I4_132", "property": "shifts of the vibrations at Γ with pressure", "method": {"name": "harmonic modes at Γ, from force constants by perturbation theory in r²SCAN, in cells with 2% less and more volume, with the shape and atoms relaxed", "program": "The DFT code, with our own scripts for the modes and their slopes", "known_error": "In our tests on 14 insulators without moments, half of 62 measured slopes, all under 10 cm⁻¹ per GPa, were met within 0.4, and nine in ten within 1.1."}, "notes": ["A Grüneisen parameter is −d ln ν/d ln V, and a slope is that times the frequency over the bulk modulus, both at zero pressure and 0 K.", "Under 50 cm⁻¹ neither a Grüneisen parameter nor a slope counts as a value, since a small error in the forces can change them much.", "In our tests, two codes' Grüneisen parameters differed by up to 0.15 for lines above 170 cm⁻¹, and mostly by up to 0.4 for those from 90 to 150, and none under 90 was compared. For a line near 90 cm⁻¹ that pressure softens fast, they were −5.9 and −4.4.", "Polar modes are taken at their transverse frequencies.", "The values leave out spin–orbit coupling.", "The remaining notes are on the crystal's structure and ground state.", "r²SCAN puts Cu's and Ag's filled d levels too high, so such a compound's gap is typically 0.6 to 1.1 eV too narrow, and can close."], "caution": "The crystal's structure or ground state is in some doubt; see the notes after the results.", "structure": {"cell": {"a": 10.036}, "sites": [["Ag", "24f", 0.3708, 0, 0.25], ["Au", "8a", 0.125, 0.125, 0.125], ["Se", "16e", 0.2675, 0.2675, 0.2675]], "relaxed_in": "r²SCAN", "starting_structure": "a measured one from the Crystallography Open Database"}, "values": {"highest_mode_slope_cm-1_per_GPa": 0.0, "highest_mode_gruneisen_parameter": 0.01, "least_gruneisen_parameter_of_modes_from_50_cm-1": -0.04, "modes": [{"frequency_cm-1": 30, "symmetry": "E", "allowed_in": "Raman", "gruneisen_parameter": null, "slope_cm-1_per_GPa": null, "kinetic_energy_and_motion": "Ag 60%, Au 25%, Se 15%"}, {"frequency_cm-1": 30, "symmetry": "T1", "allowed_in": "infrared", "gruneisen_parameter": null, "slope_cm-1_per_GPa": null, "kinetic_energy_and_motion": "Au 52%, Se 37%"}, {"frequency_cm-1": 34, "symmetry": "T2", "allowed_in": "Raman", "gruneisen_parameter": null, "slope_cm-1_per_GPa": null, "kinetic_energy_and_motion": "Au 50%, Ag 38%"}, {"frequency_cm-1": 35, "symmetry": "A2", "allowed_in": "neither Raman nor infrared", "gruneisen_parameter": null, "slope_cm-1_per_GPa": null, "kinetic_energy_and_motion": "Au 59%, Se 40%"}, {"frequency_cm-1": 38, "symmetry": "T1", "allowed_in": "infrared", "gruneisen_parameter": null, "slope_cm-1_per_GPa": null, "kinetic_energy_and_motion": "Ag 60%, Se 39%"}, {"frequency_cm-1": 50, "symmetry": "T1", "allowed_in": "infrared", "gruneisen_parameter": null, "slope_cm-1_per_GPa": null, "kinetic_energy_and_motion": "Ag 97%"}, {"frequency_cm-1": 52, "symmetry": "T2", "allowed_in": "Raman", "gruneisen_parameter": 2.0, "slope_cm-1_per_GPa": 1.9, "kinetic_energy_and_motion": "Ag 85%"}, {"frequency_cm-1": 52, "symmetry": "E", "allowed_in": "Raman", "gruneisen_parameter": 2.4, "slope_cm-1_per_GPa": 2.2, "kinetic_energy_and_motion": "Ag 56%, Au 37%"}, {"frequency_cm-1": 57, "symmetry": "T1", "allowed_in": "infrared", "gruneisen_parameter": 1.9, "slope_cm-1_per_GPa": 2.0, "kinetic_energy_and_motion": "Ag 56%, Au 38%"}, {"frequency_cm-1": 58, "symmetry": "T2", "allowed_in": "Raman", "gruneisen_parameter": 2.1, "slope_cm-1_per_GPa": 2.2, "kinetic_energy_and_motion": "Ag 70%, Se 21%"}, {"frequency_cm-1": 66, "symmetry": "A1", "allowed_in": "Raman", "gruneisen_parameter": 4.0, "slope_cm-1_per_GPa": 4.6, "kinetic_energy_and_motion": "Ag 99%"}, {"frequency_cm-1": 68, "symmetry": "T1", "allowed_in": "infrared", "gruneisen_parameter": 2.3, "slope_cm-1_per_GPa": 2.7, "kinetic_energy_and_motion": "Ag 65%, Au 35%"}, {"frequency_cm-1": 69, "symmetry": "A2", "allowed_in": "neither Raman nor infrared", "gruneisen_parameter": 2.6, "slope_cm-1_per_GPa": 3.1, "kinetic_energy_and_motion": "Ag 98%"}, {"frequency_cm-1": 74, "symmetry": "T2", "allowed_in": "Raman", "gruneisen_parameter": 2.4, "slope_cm-1_per_GPa": 3.1, "kinetic_energy_and_motion": "Ag 65%, Au 33%"}, {"frequency_cm-1": 75, "symmetry": "E", "allowed_in": "Raman", "gruneisen_parameter": 2.8, "slope_cm-1_per_GPa": 3.7, "kinetic_energy_and_motion": "Ag 52%, Au 35%"}, {"frequency_cm-1": 83, "symmetry": "T2", "allowed_in": "Raman", "gruneisen_parameter": 2.9, "slope_cm-1_per_GPa": 4.3, "kinetic_energy_and_motion": "Ag 98%"}, {"frequency_cm-1": 87, "symmetry": "T1", "allowed_in": "infrared", "gruneisen_parameter": 2.6, "slope_cm-1_per_GPa": 4.0, "kinetic_energy_and_motion": "Ag 88%"}, {"frequency_cm-1": 90, "symmetry": "E", "allowed_in": "Raman", "gruneisen_parameter": 5.5, "slope_cm-1_per_GPa": 8.7, "kinetic_energy_and_motion": "Se 68%, Ag 29%"}, {"frequency_cm-1": 104, "symmetry": "T2", "allowed_in": "Raman", "gruneisen_parameter": 2.5, "slope_cm-1_per_GPa": 4.5, "kinetic_energy_and_motion": "Ag 94%"}, {"frequency_cm-1": 104, "symmetry": "T1", "allowed_in": "infrared", "gruneisen_parameter": 4.0, "slope_cm-1_per_GPa": 7.4, "kinetic_energy_and_motion": "Se 59%, Ag 41%"}, {"frequency_cm-1": 130, "symmetry": "T1", "allowed_in": "infrared", "gruneisen_parameter": 3.2, "slope_cm-1_per_GPa": 7.4, "kinetic_energy_and_motion": "Se 65%, Ag 33%"}, {"frequency_cm-1": 148, "symmetry": "T2", "allowed_in": "Raman", "gruneisen_parameter": 2.8, "slope_cm-1_per_GPa": 7.2, "kinetic_energy_and_motion": "Se 67%, Ag 33%"}, {"frequency_cm-1": 152, "symmetry": "E", "allowed_in": "Raman", "gruneisen_parameter": 2.0, "slope_cm-1_per_GPa": 5.5, "kinetic_energy_and_motion": "Se 97%"}, {"frequency_cm-1": 153, "symmetry": "T2", "allowed_in": "Raman", "gruneisen_parameter": 2.3, "slope_cm-1_per_GPa": 6.1, "kinetic_energy_and_motion": "Se 86%"}, {"frequency_cm-1": 179, "symmetry": "T2", "allowed_in": "Raman", "gruneisen_parameter": 0.09, "slope_cm-1_per_GPa": 0.3, "kinetic_energy_and_motion": "Se 98%; stretches Au–Se"}, {"frequency_cm-1": 184, "symmetry": "A1", "allowed_in": "Raman", "gruneisen_parameter": 0.09, "slope_cm-1_per_GPa": 0.3, "kinetic_energy_and_motion": "Se 99%; stretches Au–Se"}, {"frequency_cm-1": 210, "symmetry": "A2", "allowed_in": "neither Raman nor infrared", "gruneisen_parameter": -0.04, "slope_cm-1_per_GPa": -0.1, "kinetic_energy_and_motion": "Se 59%, Au 41%; stretches Au–Se"}, {"frequency_cm-1": 212, "symmetry": "T1", "allowed_in": "infrared", "gruneisen_parameter": 0.01, "slope_cm-1_per_GPa": 0.0, "kinetic_energy_and_motion": "Se 58%, Au 41%; stretches Au–Se"}], "bulk_modulus_GPa": 57}, "ground_state": {"method": "r²SCAN", "program": "dft", "energy_above_hull_meV_per_atom": 0, "magnetic_order": "none"}, "notes_on_the_results": {"notes": ["A separate calculation of its harmonic spectrum, by frozen waves, found no imaginary mode at its own wavevectors.", "The remaining notes are on the crystal's structure and ground state.", "The ground state's band edges weren't searched for again with spin–orbit coupling, so its gap with that may be too wide."]}, "run_times": {"this_property": ["r²SCAN relaxation in a fixed cell, 3 runs (24 atoms, 5×5×5 k-mesh, 4 steps): 37 to 41 s each on 16 vCPUs (AMD EPYC), summing to 2.0 min.", "r²SCAN DFPT Γ-point phonons with their ground state, 4 runs (24 atoms): from 6.2 min (5×5×5 k-mesh) to 18 min (7×7×7 k-mesh) on 16 vCPUs (Intel Xeon), summing to 50 min.", "Together these used 14 vCPU-hours."]}}